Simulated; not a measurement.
{"fragment": "CH3NNH", "formula": "CH4N2", "face": "Pt(111)", "about": "Part of a network of reactions for the thermal atomic layer deposition of Pt on itself. The slab was cut from the crystal at rev-vdW-DF2's lattice (a = 3.954 Å), and is 6.8 Å thick, with its lowest 50% of atoms held. In rev-vdW-DF2's tests of this slab with Cl, CO and an adatom, a finer k-mesh than the energies' moved an energy of adsorption by up to 0.02 eV (1.5%), a wider cell (where the site was the same) by 0.03 eV (1.7%), and more held layers by 0.04 eV (2.7%), where the percentages are of those energies' mean size.", "method": "Plane-wave PAW DFT. rev-vdW-DF2 made the structures and vibrations, from starts that learned potentials proposed, and r²SCAN+rVV10, optB88-vdW and RPBE are single points on those structures. optB88-vdW is close kin to rev-vdW-DF2, so their agreement shows little, and RPBE has no dispersion, so it binds large fragments too weakly. A star marks what is adsorbed. Each fragment is alone in its cell on a clean face, where a film that grows is crowded and rough. Energies are electronic, with no zero-point energy unless they say so. The slab is Pt76, with its lowest 38 atoms held, in a cell of 1.29 nm² by 25 Å, with a dipole correction. Its k-mesh is 2×2 shifted for structures and 3×3 shifted for energies, which are extrapolated from a Gaussian smearing of 0.2 eV. Each energy had a search for lower electronic states. rev-vdW-DF2's also tested for a magnet, and the other methods have spin only where it found one. Free molecules and solids were relaxed in rev-vdW-DF2 too, in cells and meshes of their own, and each method has one cutoff for them and the slab. Atoms count as bonded within 1.22 times the sum of their covalent radii plus 0.1 Å, and hollows of different stacking aren't told apart. Wavenumbers are with the slab held still, so by the reduced mass the stretch of a bond to one of its atoms is too low, by up to about half where that atom is much the lighter.", "search": "The learned potential PET-MAD relaxed 112 starts, which were made by docking it at random sites. It then tried 64 changes to the lowest. Another learned potential relaxed 144 more starts. DFT relaxed 5 of the proposed structures.", "known_errors": ["Against 9 binding energies of H, O and small molecules on Ru, Rh and Ir, derived from measurements, the mean absolute error was 0.33 eV (29% of the mean size) in rev-vdW-DF2, 0.49 (43%) in r²SCAN+rVV10, 0.33 (29%) in optB88-vdW and 0.29 (25%) in RPBE. In rev-vdW-DF2, all of them were too strong. RPBE's error is mostly that of NH₃ and two alkanes, which it binds too weakly or not at all. In rev-vdW-DF2, 7 differences between them of over 0.2 eV (0.61 on average) were 25% off, and 100% had the right sign. So rev-vdW-DF2 missed our pass mark (0.2 eV and 25%, with differences under 50% off and 85% right in sign). Trends between faces are barely tested. No measured case had a halogen, a precursor or a large ligand, or was on Mo or a compound.", "A random 75 early fragments were searched again, about three times as hard and from another seed. In rev-vdW-DF2 that found a state over 0.1 eV lower (3% of a mean formation energy) in 6 of them, by at most 0.8 eV. The larger ones among them had had about 50 to 65 starts on PET-MAD, where later ones have 112."], "adsorption_energy_eV": {"reaction": "CH3NNH(g) → CH3NNH*", "rev-vdW-DF2": -1.68, "r²SCAN+rVV10": -1.98, "optB88-vdW": -1.61, "RPBE": -0.62, "range": "1.36 eV, 92% of their mean size (0.37 eV without RPBE)", "signs": "agree"}, "formation_energy_eV": {"reaction": "CH4(g) + 2 NH3(g) → CH3NNH* + 3 H2(g)", "rev-vdW-DF2": 2.09, "r²SCAN+rVV10": 2.22, "optB88-vdW": 2.1, "RPBE": 3.31, "range": "1.22 eV, 50% of their mean size (0.13 eV without RPBE)", "signs": "agree"}, "desorption": {"about": "Whole, by detailed balance with an ideal gas, assuming that every collision sticks with no barrier, on 15 sites a nm². It may react sooner. The adsorbate's atoms vibrate harmonically on a rigid slab, with imaginary modes and those under 50 cm⁻¹ raised to that, which understates the entropy of what is loosely bound.", "°C": [200, 300, 400], "rev-vdW-DF2_zero_point_change_on_adsorbing_eV": 0.06, "free_energy_of_adsorption_at_10_Pa_eV": {"rev-vdW-DF2": [-0.36, -0.09, 0.16], "r²SCAN+rVV10": [-0.65, -0.39, -0.13], "optB88-vdW": [-0.28, -0.02, 0.24], "RPBE": [0.71, 0.97, 1.23]}, "log10_rate_constant_per_s": {"rev-vdW-DF2": [0.3, 3.2, 5.2], "r²SCAN+rVV10": [-2.8, 0.6, 3.0], "optB88-vdW": [1.1, 3.9, 5.8], "RPBE": [11.6, 12.6, 13.2], "range": [14.4, 12.0, 10.2], "range_without_RPBE": [3.9, 3.3, 2.8]}}, "in_rev-vdW-DF2": {"bonded": "N to 1 Pt (×2)", "bonds_to_the_slab_Å": {"N5–Pt(s)": [1.99], "N6–Pt(s)": [1.99]}, "own_bonds_Å": {"C1–H2": 1.1, "C1–H3": 1.1, "C1–H4": 1.1, "C1–N5": 1.46, "N5–N6": 1.28, "N6–H7": 1.03}, "bader_charge_e": 0.05, "bader_charges_e": {"C1": 0.32, "H2": 0.03, "H3": 0.08, "H4": 0.08, "N5": -0.43, "N6": -0.42, "H7": 0.4}, "work_function_eV": {"clean": 5.95, "with_it": 4.68}, "d_band_centre_of_the_bonded_atoms_when_clean_eV": -2.18, "largest_move_of_a_slab_atom_Å": 0.13, "wavenumbers_cm-1": "49 108 167 185 290 302 405 615 645 961 1063 1100 1331 1340 1392 1420 1440 2929 3015 3022 3273", "poses_and_their_eV_above_it_on_the_structures_mesh": [["N to 1 Pt (×2)", 0.0], ["N to 1 Pt; N to 2 Pt", 0.04], ["N to 2 Pt; N to 1 Pt", 0.1], ["N to 1 Pt", 0.15]], "structure_Å": "C1 0.00 0.00 3.16; H2 -0.04 0.70 4.02; H3 0.96 -0.54 3.15; H4 -0.82 -0.73 3.22; N5 -0.12 0.72 1.90; N6 -0.27 1.99 1.89; H7 -0.30 2.45 2.81; Pt(s) -0.13 -0.10 0.09; Pt(s) -0.47 2.84 0.09"}, "run_times": ["a search for a fragment's poses with the learned potential PET-MAD (83 atoms): 447 s on 16 vCPUs (AMD EPYC).", "relaxations with a learned potential, and not DFT (83 atoms): 16 s on one shared H100.", "rev-vdW-DF2 relaxation of a slab, 6 runs (76 to 83 atoms): 85 to 1,403 s each on 16 vCPUs (AMD EPYC, Intel Xeon).", "rev-vdW-DF2 single point on a slab, with a search for lower electronic states, 4 runs (76 to 83 atoms): 26 to 3,046 s each on 16 vCPUs (AMD EPYC, Intel Xeon).", "r²SCAN+rVV10 single point on a slab, with a search for lower electronic states, 2 runs (76 to 83 atoms): 201 to 237 s each on 16 vCPUs (AMD EPYC, Intel Xeon).", "optB88-vdW single point on a slab, with a search for lower electronic states, 2 runs (76 to 83 atoms): 106 to 167 s each on 16 vCPUs (AMD EPYC, Intel Xeon).", "RPBE single point on a slab, with a search for lower electronic states, 2 runs (76 to 83 atoms): 88 to 92 s each on 16 vCPUs (AMD EPYC, Intel Xeon).", "rev-vdW-DF2 force constants of an adsorbate by finite differences in the DFT code, 2 runs (83 atoms): 590 to 1,441 s each on 16 vCPUs (AMD EPYC, Intel Xeon)."]}